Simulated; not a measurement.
{"material": "amorphous SiO₂/largely crystalline HfO₂ with an oxide layer of 75% Y and 25% Rb", "family": "dipole layers between amorphous silica and largely crystalline hafnia", "design": {"dopant": "Y", "codopant": "Rb", "share": 25}, "added_cations_1e14_per_cm2": {"Rb": 1.81, "Y": 5.44}, "method": "Learned potentials made this structure. NEP89 quenched the two films, and PET-MAD relaxed them, and then, with every mass set to 25 u, melted the middle of the stack at 5000 K, held it at 3200 K for 4.5 ps, cooled it to 1400 K in 9 ps and then to 100 K, and relaxed it. r²SCAN at 500 eV (PAW, Γ point, dipole correction) then relaxed it for up to 12 steps, towards 0.12 eV/Å. Atoms tagged 0 stayed where the potentials put them, and those tagged 2 moved as one body. The undoped stacks' and crystalline oxides' values were calculated beforehand in the DFT code, with the same PAW files. A threshold shift is the vacuum step of a blank, which is the same stack with a layer of HfO₂, less this stack's.", "check_against_measurements": "This method missed its check: for six elements, differences between mean shifts were 0.32 V off, where 0.25 was allowed and predicting no change gives 0.44. That supports a large change's direction, and not its size. The other quantities are unchecked. No measured shift was compared for Rb. Measured with Y alone, in other stacks: −0.14 V for 0.1 nm of its oxide, and −0.22 V for 0.7 nm (Zheng et al., IEEE Transactions on Electron Devices, 2022).", "limits": "There is no silicon channel, gate metal or fixed charge, and the layer was put at the interface by hand. The potentials have no explicit long-range electrostatics. PET-MAD's energies favour large dipoles more than r²SCAN's do, so it probably exaggerates differences between layers. The slab's free faces can set its gap. The melt's height is fixed by an assumed volume for each oxide, which the added thickness mostly repeats.", "note": "This is one small glass. Its step scatters from glass to glass by 0.6 to 1.2 V, depending on the layer, so only the mean of many is a prediction. A state's shares are as the DFT code divides it among the atoms, and another division would give other shares.", "zero_of_the_shifts": "The blank only adds HfO₂ to HfO₂, which should shift nothing, yet its vacuum step lies 0.26 ± 0.05 V from that of the stack with no layer, for an unknown cause. So the zero of these shifts is unsure by about that much, and those from the blank were mostly more negative than the measured ones.", "threshold_shift_of_all_cells_V": {"mean": -1.014, "standard_error": 0.09, "cells": 125, "mean_from_the_stack_with_no_layer": -0.749}, "r2SCAN": {"vacuum_step_hafnia_less_silica_eV": -0.366, "slab_gap_eV": 3.497, "highest_filled_state_shares": {"Si": 0.0, "O": 0.96, "Hf": 0.04, "Y": 0.0, "Rb": 0.0}, "lowest_empty_state_shares": {"Si": 0.42, "O": 0.55, "Hf": 0.0, "Y": 0.01, "Rb": 0.02}, "threshold_shift_V": -1.178, "largest_force_left_eV_per_angstrom": 0.067, "dopants": {"Rb": {"effective_coordination_number": 6.7, "oxygen_bond_angstrom": 3.217, "share_of_its_oxygens_on_Si": 0.65, "share_of_its_oxygens_on_Hf": 0.35}, "Y": {"effective_coordination_number": 5.8, "oxygen_bond_angstrom": 2.27, "share_of_its_oxygens_on_Si": 0.32, "share_of_its_oxygens_on_Hf": 0.81}}, "Si_O_Si_bridges": 43, "oxygens_on_one_Si": 10, "O_O_bonds": 0}, "structure_from_the_learned_potentials": {"cell_angstrom": [10.5, 10.5, 29.0], "elements": "Si O Si Si Si O O O O Si O O Si O O O O O Si O O Si O O Si Si O Si O Si O O O O Si O O Si O Si O O O Si Si O Si Si Si O Si O O O Si O O O O O O O O Si O O O O O Si O O Hf O Hf O O O O O O Hf O O O Hf Hf O Hf O O Hf Hf Hf O O Hf O Hf O O Hf Hf Hf O Hf O O O Hf O O Hf Hf Hf O O O O O O Hf O O Hf O O O O O O O O O O Hf O O Hf Hf O O O O O O Y Y Y Y O Rb Y Rb O O Y O O O O O", "tags": "000010011100010000011100110110011101101110000110110000111001101111001000221212122212212122222111211121122122221122122121122111222221111112111111111111111111111111", "positions_angstrom": [[8.664, 9.329, 6.095], [10.185, 8.838, 6.034], [7.684, 6.596, 5.948], [7.259, 2.282, 8.374], [7.954, 9.41, 12.627], [2.057, 10.131, 6.016], [5.978, 1.662, 7.581], [2.678, 5.612, 11.218], [4.477, 7.448, 11.834], [2.773, 2.334, 9.009], [9.453, 3.037, 5.102], [3.985, 9.291, 7.492], [4.941, 5.082, 6.122], [10.07, 0.01, 9.376], [10.035, 4.465, 7.351], [1.264, 8.725, 8.08], [8.048, 9.364, 7.615], [1.68, 3.224, 8.148], [7.469, 8.053, 8.415], [0.69, 1.432, 13.046], [3.596, 7.305, 9.355], [5.198, 2.212, 15.324], [6.226, 5.941, 5.605], [8.746, 0.332, 5.485], [5.24, 4.357, 9.032], [3.947, 6.434, 10.679], [8.416, 2.32, 7.259], [9.086, 0.878, 10.358], [4.143, 3.213, 9.169], [5.539, 1.998, 6.035], [4.389, 0.881, 5.764], [8.846, 8.043, 12.386], [0.546, 8.441, 10.686], [7.744, 1.353, 9.585], [3.386, 0.126, 6.806], [2.441, 1.876, 10.499], [0.507, 5.054, 9.793], [2.026, 5.938, 5.969], [8.604, 10.484, 11.601], [4.894, 9.054, 11.702], [6.753, 3.719, 9.005], [6.88, 1.986, 5.112], [7.811, 8.13, 5.347], [4.512, 8.522, 8.793], [0.859, 4.606, 8.265], [9.762, 2.223, 10.967], [10.329, 2.696, 12.445], [1.22, 8.806, 6.459], [1.107, 5.231, 11.303], [5.154, 5.374, 10.324], [9.922, 4.499, 5.722], [8.8, 5.603, 5.326], [1.813, 5.718, 7.57], [5.887, 7.891, 8.274], [10.492, 7.974, 12.175], [0.973, 3.84, 12.113], [6.428, 9.072, 12.231], [4.932, 5.23, 7.725], [3.539, 5.602, 5.503], [0.651, 8.866, 13.322], [9.199, 3.249, 13.417], [0.9, 5.006, 5.205], [4.86, 9.435, 10.098], [10.411, 8.904, 9.269], [8.833, 8.122, 9.462], [8.125, 10.036, 14.095], [4.967, 3.49, 5.811], [1.839, 7.519, 5.716], [1.373, 1.639, 20.334], [8.409, 1.913, 5.688], [7.998, 6.759, 7.563], [3.024, 1.074, 8.049], [6.267, 5.138, 22.373], [7.379, 3.388, 22.082], [2.64, 0.034, 19.745], [10.1, 10.386, 21.885], [9.548, 6.645, 17.919], [7.71, 1.639, 23.896], [3.888, 4.695, 19.053], [4.901, 1.636, 23.848], [10.099, 3.381, 21.88], [3.603, 10.385, 23.471], [1.647, 6.658, 17.817], [2.131, 10.385, 22.079], [7.381, 10.39, 22.083], [10.385, 1.6, 17.652], [1.016, 1.635, 22.362], [4.499, 7.053, 18.424], [1.017, 8.635, 22.364], [2.459, 8.636, 23.894], [2.458, 1.638, 23.887], [8.855, 3.386, 23.469], [1.017, 5.134, 22.362], [8.008, 3.395, 19.936], [6.764, 1.674, 20.313], [4.28, 9.943, 18.67], [6.268, 8.64, 22.371], [6.587, 5.173, 20.262], [8.41, 6.794, 20.077], [9.16, 5.015, 19.957], [4.851, 10.388, 21.888], [2.741, 6.611, 19.442], [2.438, 2.836, 16.064], [8.854, 10.388, 23.471], [7.712, 5.137, 23.898], [5.782, 5.249, 18.377], [10.153, 1.636, 23.841], [4.902, 5.137, 23.847], [2.13, 6.885, 22.08], [6.265, 1.639, 22.372], [6.925, 10.385, 18.226], [9.742, 3.548, 17.155], [3.604, 6.885, 23.472], [3.601, 3.385, 23.471], [2.495, 3.318, 19.805], [10.098, 6.884, 21.881], [4.901, 8.635, 23.844], [6.692, 8.641, 20.29], [2.458, 5.135, 23.893], [5.982, 0.938, 15.994], [1.592, 5.138, 20.254], [8.857, 6.886, 23.472], [7.711, 8.642, 23.898], [1.673, 3.04, 17.959], [0.246, 5.22, 16.925], [1.976, 8.505, 19.986], [4.85, 6.886, 21.888], [10.153, 5.134, 23.837], [4.85, 3.386, 21.889], [2.13, 3.387, 22.076], [10.153, 8.631, 23.84], [1.717, 4.587, 15.637], [1.393, 0.075, 18.235], [3.788, 1.796, 19.649], [6.8, 3.446, 18.289], [7.783, 10.207, 16.361], [9.289, 1.984, 19.352], [7.379, 6.889, 22.088], [5.791, 8.647, 18.499], [8.058, 6.947, 16.563], [6.606, 5.488, 16.45], [1.136, 1.354, 15.852], [9.367, 10.351, 17.883], [9.436, 8.494, 19.865], [7.14, 6.909, 18.47], [4.404, 2.822, 16.695], [8.384, 10.474, 19.968], [2.825, 1.297, 12.482], [5.501, 1.554, 18.392], [0.235, 8.598, 18.165], [3.762, 2.05, 14.439], [4.135, 6.811, 15.257], [10.345, 10.498, 14.55], [7.91, 5.241, 11.622], [9.24, 8.68, 16.067], [6.234, 3.18, 14.613], [8.234, 3.55, 15.413], [6.568, 8.472, 16.499], [3.933, 10.004, 12.522], [0.281, 6.352, 12.13], [8.968, 1.365, 15.934], [9.309, 5.618, 15.551]]}, "structure_after_r2SCAN": {"cell_angstrom": [10.5, 10.5, 29.0], "elements": "Si O Si Si Si O O O O Si O O Si O O O O O Si O O Si O O Si Si O Si O Si O O O O Si O O Si O Si O O O Si Si O Si Si Si O Si O O O Si O O O O O O O O Si O O O O O Si O O Hf O Hf O O O O O O Hf O O O Hf Hf O Hf O O Hf Hf Hf O O Hf O Hf O O Hf Hf Hf O Hf O O O Hf O O Hf Hf Hf O O O O O O Hf O O Hf O O O O O O O O O O Hf O O Hf Hf O O O O O O Y Y Y Y O Rb Y Rb O O Y O O O O O", "tags": "000010011100010000011100110110011101101110000110110000111001101111001000221212122212212122222111211121122122221122122121122111222221111112111111111111111111111111", "positions_angstrom": [[8.664, 9.329, 6.095], [10.185, 8.838, 6.034], [7.684, 6.596, 5.948], [7.259, 2.282, 8.374], [8.022, 9.325, 12.46], [2.057, 10.131, 6.016], [5.978, 1.662, 7.581], [2.728, 5.498, 11.134], [4.463, 7.397, 11.798], [2.776, 2.337, 9.003], [9.453, 3.037, 5.102], [3.985, 9.291, 7.492], [4.941, 5.082, 6.122], [10.095, -0.004, 9.272], [10.035, 4.465, 7.351], [1.264, 8.725, 8.08], [8.048, 9.364, 7.615], [1.68, 3.224, 8.148], [7.469, 8.053, 8.415], [0.657, 1.313, 12.822], [3.603, 7.285, 9.325], [5.218, 2.039, 15.048], [6.226, 5.941, 5.605], [8.746, 0.332, 5.485], [5.252, 4.344, 9.023], [3.96, 6.391, 10.633], [8.416, 2.32, 7.259], [9.11, 0.859, 10.253], [4.15, 3.209, 9.155], [5.539, 1.998, 6.035], [4.389, 0.881, 5.764], [8.981, 7.999, 12.325], [0.608, 8.43, 10.627], [7.721, 1.296, 9.543], [3.386, 0.126, 6.806], [2.441, 1.848, 10.474], [0.496, 5.063, 9.778], [2.026, 5.938, 5.969], [8.699, 10.43, 11.492], [4.966, 8.97, 11.661], [6.766, 3.716, 8.99], [6.88, 1.986, 5.112], [7.811, 8.13, 5.347], [4.512, 8.522, 8.793], [0.859, 4.606, 8.265], [9.779, 2.227, 10.792], [10.328, 2.621, 12.303], [1.22, 8.806, 6.459], [1.147, 5.179, 11.272], [5.2, 5.369, 10.296], [9.922, 4.499, 5.722], [8.8, 5.603, 5.326], [1.813, 5.718, 7.57], [5.887, 7.891, 8.274], [10.621, 7.946, 12.125], [0.953, 3.796, 12.059], [6.554, 8.878, 11.97], [4.932, 5.23, 7.725], [3.539, 5.602, 5.503], [0.834, 8.842, 13.23], [9.171, 3.086, 13.279], [0.9, 5.006, 5.205], [4.819, 9.44, 10.087], [10.423, 8.888, 9.241], [8.854, 8.115, 9.442], [8.08, 9.97, 13.913], [4.967, 3.49, 5.811], [1.839, 7.519, 5.716], [1.377, 1.383, 19.961], [8.409, 1.913, 5.688], [7.998, 6.759, 7.563], [3.024, 1.074, 8.049], [6.249, 4.868, 22.007], [7.361, 3.118, 21.716], [2.658, -0.228, 19.406], [10.082, 10.116, 21.519], [9.549, 6.437, 17.581], [7.691, 1.369, 23.53], [3.91, 4.442, 18.719], [4.882, 1.366, 23.482], [10.081, 3.111, 21.515], [3.585, 10.116, 23.105], [1.67, 6.448, 17.469], [2.113, 10.115, 21.713], [7.362, 10.12, 21.717], [10.44, 1.4, 17.431], [0.997, 1.365, 21.996], [4.497, 6.787, 18.054], [0.999, 8.366, 21.998], [2.441, 8.367, 23.528], [2.44, 1.368, 23.522], [8.837, 3.116, 23.103], [0.999, 4.864, 21.997], [8.01, 3.16, 19.599], [6.754, 1.433, 19.953], [4.284, 9.677, 18.318], [6.25, 8.37, 22.005], [6.549, 4.884, 19.887], [8.386, 6.567, 19.729], [9.135, 4.787, 19.626], [4.833, 10.118, 21.522], [2.748, 6.354, 19.102], [2.48, 2.684, 15.827], [8.836, 10.118, 23.105], [7.693, 4.867, 23.533], [5.784, 4.973, 17.994], [10.135, 1.367, 23.475], [4.883, 4.867, 23.481], [2.111, 6.616, 21.715], [6.247, 1.369, 22.006], [6.927, 10.127, 17.924], [9.817, 3.371, 16.92], [3.585, 6.615, 23.107], [3.583, 3.116, 23.106], [2.568, 3.064, 19.528], [10.08, 6.615, 21.515], [4.883, 8.365, 23.478], [6.685, 8.346, 19.933], [2.44, 4.866, 23.527], [5.965, 0.749, 15.724], [1.602, 4.881, 19.891], [8.839, 6.616, 23.106], [7.693, 8.372, 23.532], [1.741, 2.792, 17.692], [0.248, 5.047, 16.594], [1.968, 8.243, 19.646], [4.832, 6.616, 21.522], [10.135, 4.864, 23.472], [4.832, 3.116, 21.523], [2.112, 3.118, 21.71], [10.135, 8.361, 23.474], [1.775, 4.42, 15.36], [1.443, -0.18, 17.874], [3.817, 1.513, 19.335], [6.886, 3.197, 17.88], [7.79, 10.006, 16.081], [9.285, 1.734, 19.07], [7.361, 6.619, 21.722], [5.784, 8.384, 18.142], [8.063, 6.742, 16.221], [6.642, 5.242, 16.067], [1.164, 1.223, 15.573], [9.415, 10.13, 17.583], [9.427, 8.25, 19.528], [7.127, 6.638, 18.099], [4.476, 2.71, 16.418], [8.377, 10.221, 19.633], [2.802, 1.072, 12.391], [5.517, 1.306, 18.067], [0.248, 8.37, 17.84], [3.764, 1.892, 14.212], [3.828, 6.672, 15.094], [10.342, 10.451, 14.371], [7.903, 5.208, 11.784], [9.227, 8.475, 15.752], [6.256, 2.952, 14.28], [8.167, 3.363, 15.282], [6.566, 8.257, 16.164], [4.11, 9.921, 12.572], [0.421, 6.339, 12.124], [8.969, 1.21, 15.75], [9.315, 5.408, 15.221]]}, "run_times": ["melt and quench of 2 cells with the learned potential PET-MAD, 64 runs (162 atoms): 2,376 to 4,956 s each on 4 vCPUs (AMD EPYC, Intel Xeon).", "r²SCAN relaxation, 126 runs (162 atoms): 130 to 880 s each on 16 vCPUs (AMD EPYC, Intel Xeon).", "HSE06 single point, 4 runs (162 atoms): 788 to 1,684 s each on 16 vCPUs (Intel Xeon)."]}